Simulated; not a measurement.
{"formula": "Sm3CoAlS7", "space_group": "P6_3", "property": "relaxed structure and formation energy", "method": {"name": "r²SCAN", "program": "our DFT code", "known_error": "On compounds of trivalent lanthanides with 4f in the core in our tests, it missed measured volumes by 1.5% and five formation enthalpies by 0.1 eV per atom on average. Its competing phases and elements may have used one too. Put on one zero, their energies agreed within 0.13 meV per atom in nine of ten, but about one magnetic run in fifty ended in another state."}, "notes": ["A learned potential took the relaxation's first steps, and DFT finished it. No distortion of lower symmetry was looked for, except any that an order of spins or orbitals brings, so the crystal may be unstable against one.", "The hull is built from a list of measured and predicted phases of these elements, in the same method. Most of those were relaxed by a learned potential and then loosely by DFT, which in a few left the potential's cell as it was.", "A label such as S1 counts that element's sites, in the structure's order.", "Our list of phases has no other structure of this formula, so none was compared.", "Sm is calculated as trivalent, with its 4f electrons held in the core, so their moment and levels are left out. Its PAW file is pslibrary's, regenerated with an added f projector that was set by agreement with VASP.", "Holding 4f in the core leaves false steps in formation energy from one lanthanide to the next. The energy above the hull mostly cancels these steps. A frozen 4f shell overstates the lanthanides' contraction. In our r²SCAN tests against measured cells, insulators' volumes were typically 2% too large with Pr or Nd and 1 to 2% too small with Dy to Tm, against 0.5% too large with Y, La or Lu. Sm's empty 4f level may really lie below the conduction band, and narrow the gap.", "Its gap is called direct or indirect in the zone of the magnetic cell, which is twice as large as the crystal's primitive cell and folds its bands.", "r²SCAN can choose the wrong magnetic order, or give one to a crystal that really has none."], "caution": "Some of these results are doubtful; see the notes after them.", "values": {"formation_energy_eV_per_atom": -1.851, "energy_above_hull_meV_per_atom": 16, "band_gap_eV": 0.73, "gap_is_direct": true, "least_direct_gap_eV": 0.73, "density_g_per_cm3": 4.96, "volume_Å3_per_atom": 21.26, "magnetic_order_without_4f_moments": "antiferromagnetic", "kind_of_order_is_decided_in_this_method": false, "net_moment_without_4f_moments_μB_per_formula_unit": 0.0, "dimensions_of_bonding": 3, "is_polar": true, "nearest_neighbours_Å": {"Al–S": 2.23, "Co–S": 2.45, "Sm–S": 2.81}, "neighbours": {"Sm": "7 S at 2.81 to 3.05 Å [2 more S at 3.82 to 3.92 Å]", "Co": "6 S (3 at 2.45 and 3 at 2.57 Å) [CoS₆ octahedron, angles 83 to 94°]", "Al": "4 S (1 at 2.23 and 3 at 2.24 Å) [AlS₄ tetrahedron, angles 104 to 114°]", "S1": "1 Al at 2.23 Å and 3 Sm at 2.81 Å", "S2": "2 Co at 2.45 and 2.57 Å and 3 Sm (1 at 2.82, 1 at 2.84 and 1 at 2.88 Å)", "S3": "1 Al at 2.24 Å and 3 Sm (1 at 2.82, 1 at 2.89 and 1 at 3.05 Å)"}, "shortest_distances_of_other_pairs_Å": {"Co–Co": 3.09, "Sm–Co": 3.39, "Sm–Al": 3.6}, "lowest_mixture_of_other_formulas": [{"formula": "Sm3AlS6", "space_group": "Cmc2_1", "share_of_atoms": 0.833, "formation_energy_eV_per_atom": -2.139, "structure_is_from": "Alexandria"}, {"formula": "CoS", "space_group": "F-43m", "share_of_atoms": 0.167, "formation_energy_eV_per_atom": -0.51, "structure_is_from": "our own calculations"}], "energy_above_that_mixture_meV_per_atom": 16}, "structure": {"cell": {"a": 9.764, "c": 6.179}, "sites": [["Sm", "6c", 0.1548, 0.3769, 0], ["Co", "2a", 0, 0, 0.3199], ["Al", "2b", "1/3", "2/3", 0.4243], ["S", "2b", "1/3", "2/3", 0.7845], ["S", "6c", 0.0988, 0.2323, 0.5857], ["S", "6c", 0.0928, 0.5698, 0.2755]], "relaxed_in": "r²SCAN", "before_relaxation": {"source": "a calculated one from the Materials Project", "space_group": "P6_3", "cell": {"a": 9.733, "c": 6.173}, "sites": [["Sm", "6c", 0.1503, 0.3743, 0], ["Co", "2a", 0, 0, 0.3365], ["Al", "2b", "1/3", "2/3", 0.4247], ["S", "2b", "1/3", "2/3", 0.7863], ["S", "6c", 0.0894, 0.2164, 0.5924], ["S", "6c", 0.0935, 0.5739, 0.2761]]}}, "notes_on_the_results": {"notes": ["Its opposed spins lie so far apart that its lead over parallel ones probably comes from another filling of the orbitals, and not from their coupling, so the kind of order isn't decided.", "Through its 7 S, Sm shares a face with 1 Co, edges with 4 Sm, 1 Co and 1 Al, and corners with 6 Sm, 1 Co and 2 Al. Through its 6 S, Co shares faces with 3 Sm and 2 Co, edges with 3 Sm, and corners with 3 Sm. Through its 4 S, Al shares edges with 3 Sm, and corners with 6 Sm.", "The formation energy is relative to rhombohedral Sm, ferromagnetic fcc Co (lower in r²SCAN than its usual form), fcc Al and orthorhombic S₈.", "In its magnetic order, a distortion shifts atoms by up to 0.02 Å, which is averaged out in the structure that is given.", "Without a U, the gap in r²SCAN of a compound with moments on an open d shell can be several times too narrow."]}, "run_times": {"relaxation_and_ground_state": ["The learned potential PET-OMat, first guess at the structure, which DFT may not use (24 atoms): 12 s on 4 vCPUs (Intel Xeon).", "Our DFT code, r²SCAN single point (24 atoms, 36 k-points, spin-polarised): 51 s on 4 vCPUs (AMD EPYC).", "Our DFT code, r²SCAN single point, 23 runs: from 12 s (24 atoms, 112 k-points, light settings) to 7.8 min (48 atoms, 56 k-points, spin-polarised, light settings) on 16 vCPUs (AMD EPYC), summing to 32 min.", "Our DFT code, r²SCAN relaxation, 6 runs (spin-polarised): from 49 s (24 atoms, 45 k-points, 7 steps) to 4.4 min (48 atoms, 24 k-points, 11 steps) on 16 vCPUs (AMD EPYC), summing to 14 min.", "Our DFT code, r²SCAN single point with band energies, 3 runs (48 atoms, 48 k-points, spin-polarised): from 3.7 min (bands at 20 k-points) to 5.4 min (bands at 76 k-points) on 16 vCPUs (AMD EPYC), summing to 13 min.", "Together these used 16 vCPU-hours."]}}